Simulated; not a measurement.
{"material": "V₃Pt on GaN(000-1)", "family": "contacts to nitride semiconductors", "design": {"semiconductor": "GaN", "face": "(000-1)", "contact": "V3Pt"}, "name": "V₃Pt on GaN(000-1)", "semiconductor": "GaN", "semiconductor_face": "(000-1)", "contact": "V3Pt", "contact_structure": "relaxed from COD 1538794", "contact_space_group": "Pm-3n", "spin": "none, so any magnetic order is left out", "terminating_element": null, "segregated_element": null, "method": "Periodic cells of alternating semiconductor and contact, each with two interfaces and its own orientation of the contact, which takes the strain. The learned potential PET-MAD chose each cell's endings and arrangement. Our DFT code then relaxed all but the semiconductor's middle in r²SCAN (PAW, 480 eV). A barrier joins r²SCAN's Fermi level to the bulk's HSE06 band edges through the electrostatic potential in that middle, with spin–orbit coupling in the valence edge. It is the named face's, and the interface energy is the mean of that face's and the opposite one's. The interface energy is against the bulk semiconductor and the strained contact, whose strain energy is the learned potential's, at the chemical potentials given, which are in the middle of any range that is left free, and against the pure element for any added atoms. That with no reservoir has each cell at the potentials that favour it least, of those that the two crystals allow. A relaxation has settled once its forces are under 0.12 eV/Å and the next step promises under 0.03 eV, or once they are under 0.35 eV/Å and two steps have gained under 0.03 eV.", "check_against_measurements": {"summary": "This method failed its comparison with measurements on such contacts. Against published electron barriers of 13 contacts on GaN and AlN, it was 1.16 eV off (root mean square), though studies of n-type and p-type layers differ by more than that among themselves. Within one study, the difference between two contacts was 1.00 eV off, which is worse than the 0.42 eV of predicting none. AlGaN₂, BN, most compounds and interface energies are unchecked. That comparison came before the search was made to favour stoichiometric faces, and a rerun of most of its cases was still worse than predicting none. The calculated gaps of GaN and AlN are 3.15 and 5.61 eV, against a measured 3.43 (Liu et al., MRS Proceedings) and 6.02 (Physical Review B 82, 075208, 2010). So these values are this method's, and aren't known to be a real contact's.", "properties": {}}, "notes": ["with one cell, the barrier is that of the arrangement found, and another search could give a different one", "on this polar face the barrier is rough, as the potential's slope in the semiconductor's middle is followed in a straight line to the face", "every interface is clean and at 0 K; the search lets the outer 3 to 4 Å of each crystal mix, which for a reactive metal can take up most or all of the contact, as that may be only 11 Å thick", "the search is short and can miss the lowest arrangement, and the barriers have no image lowering or band bending", "the k-mesh is shifted to leave out the zone's centre, so states at a band's very edge aren't sampled; a negative barrier means that the Fermi level lies in the band, and its size is rough", "VASP supplied the band edges' small steps from the k-mesh to the true extrema, and the spin–orbit shift", "in choosing the cells, any more or less N than a stoichiometric face has was priced at whichever end of the semiconductor's range of chemical potentials favours it least", "the search could add or remove outer atoms, so the element that meets the contact needn't be the one that usually ends this face"], "caution": "Some of these results are doubtful; see the notes after them.", "electron_barrier_eV": 1.04, "hole_barrier_eV": 2.11, "hse06_band_gap_eV": 3.15, "interface_energy_J_per_m2": 1.39, "interface_energy_with_no_reservoir_J_per_m2": 1.98, "values_are": "means over the cells", "cells_without_a_result": 0, "barrier_standard_error_eV": 0.27, "barrier_standard_error_is": "from the 0.27 eV by which such a contact's cells usually scatter", "chemical_potentials_against_the_elements_eV": {"Ga": -0.65, "N": -0.65, "V": -0.32, "Pt": -0.97}, "cells": [{"contact_face": "(111)", "contact_strains_percent": [-5.7, -5.7], "area_angstrom2": 35.2, "formula": "Ga32N35Pt8V26", "electron_barrier_eV": 1.04, "hole_barrier_eV": 2.11, "interface_energy_J_per_m2": 1.39, "rough_electron_barrier_at_the_opposite_face_eV": 0.68, "k_mesh": [6, 6, 1], "largest_force_eV_per_angstrom": 0.098, "relaxation_settled": true, "thickest_mixed_layer_angstrom": 1.4, "contact_atoms": 34, "contact_atoms_over_3.6_angstrom_from_the_semiconductors": 18, "structure_from_the_learned_potential": {"lattice_angstrom": [[6.377, 0.0, 0.0], [3.188, 5.523, 0.0], [-1.054, 0.924, 34.366]], "species": ["V", "V", "V", "Pt", "V", "V", "V", "Pt", "N", "V", "V", "V", "N", "N", "V", "V", "Ga", "Ga", "N", "N", "N", "Ga", "Ga", "N", "Ga", "Ga", "Ga", "Ga", "N", "N", "N", "N", "Ga", "Ga", "Ga", "Ga", "N", "N", "N", "N", "Ga", "Ga", "Ga", "Ga", "N", "N", "N", "N", "Ga", "Ga", "Ga", "Ga", "N", "N", "N", "N", "Ga", "Ga", "Ga", "Ga", "N", "N", "N", "N", "Ga", "Ga", "Ga", "Ga", "N", "N", "N", "N", "Ga", "Ga", "Ga", "Ga", "N", "N", "N", "N", "Pt", "V", "V", "V", "Pt", "V", "V", "V", "Pt", "V", "V", "V", "Pt", "V", "V", "V", "Pt", "V", "V", "V", "Pt"], "cartesian_positions_angstrom": [[4.204, 3.635, -14.158], [8.243, 4.985, -14.092], [1.858, 2.391, -14.037], [2.658, -0.044, -13.421], [4.204, 1.721, -12.563], [0.301, 0.583, -12.68], [6.442, 3.199, -12.307], [2.891, 3.797, -11.905], [5.791, 1.505, -11.261], [4.368, -0.077, -10.878], [5.236, 5.256, -10.902], [7.673, 2.217, -10.499], [6.431, 3.846, -10.181], [3.087, 1.365, -10.579], [4.671, 2.662, -10.154], [6.421, 0.078, -9.869], [6.405, 3.715, -8.098], [1.633, 0.945, -8.119], [4.795, 2.756, -7.523], [1.596, 2.778, -7.446], [0.008, -0.002, -7.498], [3.171, 3.661, -8.144], [4.748, 0.885, -8.117], [6.369, 5.525, -7.439], [0.005, -0.003, -5.51], [1.594, 2.764, -5.48], [3.187, 0.001, -5.482], [4.785, 2.759, -5.506], [4.788, 0.92, -4.893], [6.372, 3.68, -4.886], [1.591, 0.92, -4.883], [3.195, 3.68, -4.893], [4.783, 0.92, -2.917], [6.377, 3.682, -2.917], [1.594, 0.92, -2.917], [3.188, 3.682, -2.917], [0.0, 0.0, -2.277], [1.594, 2.761, -2.277], [3.188, 0.0, -2.277], [4.783, 2.761, -2.277], [0.0, 0.0, -0.32], [1.594, 2.761, -0.32], [3.188, 0.0, -0.32], [4.783, 2.761, -0.32], [4.783, 0.92, 0.32], [6.377, 3.682, 0.32], [1.594, 0.92, 0.32], [3.188, 3.682, 0.32], [4.783, 0.92, 2.277], [6.377, 3.682, 2.277], [1.594, 0.92, 2.277], [3.188, 3.682, 2.277], [0.0, 0.0, 2.917], [1.594, 2.761, 2.917], [3.188, 0.0, 2.917], [4.783, 2.761, 2.917], [0.006, 0.003, 4.865], [1.593, 2.76, 4.865], [3.186, 0.008, 4.865], [4.784, 2.764, 4.859], [4.786, 0.924, 5.505], [6.374, 3.687, 5.505], [1.594, 0.923, 5.531], [3.188, 3.681, 5.505], [4.794, 0.917, 7.442], [3.177, 3.68, 7.442], [6.378, 3.7, 7.442], [1.594, 0.925, 7.49], [4.782, 2.765, 8.096], [3.178, 5.503, 8.106], [7.956, 2.786, 8.107], [3.213, 0.006, 8.107], [4.785, 2.766, 10.016], [3.192, 5.469, 10.054], [3.238, 0.036, 10.055], [7.92, 2.795, 10.054], [1.594, 0.926, 10.453], [3.178, 3.626, 10.739], [4.842, 0.944, 10.738], [6.332, 3.727, 10.74], [1.593, 0.93, 12.503], [5.807, 3.869, 12.61], [5.226, 1.32, 12.607], [3.315, 3.098, 12.606], [7.972, 4.604, 13.727], [3.166, 0.953, 14.431], [4.021, 5.07, 14.427], [7.161, 2.273, 14.438], [4.783, 2.763, 15.03], [6.394, 4.624, 15.873], [5.582, 0.442, 15.882], [2.37, 3.237, 15.882], [1.598, 0.924, 16.624], [6.299, 2.776, 17.324], [4.029, 1.456, 17.336], [4.01, 4.075, 17.292], [7.972, 4.611, 18.052], [6.421, 0.917, 18.81], [2.349, 2.292, 18.818], [5.589, 5.085, 18.819], [4.776, 2.764, 19.565]]}, "structure_relaxed_in_r2scan": {"lattice_angstrom": [[6.377, 0.0, 0.0], [3.188, 5.523, 0.0], [-1.059, 0.913, 34.4]], "species": ["V", "V", "V", "Pt", "V", "V", "V", "Pt", "N", "V", "V", "V", "N", "N", "V", "V", "Ga", "Ga", "N", "N", "N", "Ga", "Ga", "N", "Ga", "Ga", "Ga", "Ga", "N", "N", "N", "N", "Ga", "Ga", "Ga", "Ga", "N", "N", "N", "N", "Ga", "Ga", "Ga", "Ga", "N", "N", "N", "N", "Ga", "Ga", "Ga", "Ga", "N", "N", "N", "N", "Ga", "Ga", "Ga", "Ga", "N", "N", "N", "N", "Ga", "Ga", "Ga", "Ga", "N", "N", "N", "N", "Ga", "Ga", "Ga", "Ga", "N", "N", "N", "N", "Pt", "V", "V", "V", "Pt", "V", "V", "V", "Pt", "V", "V", "V", "Pt", "V", "V", "V", "Pt", "V", "V", "V", "Pt"], "cartesian_positions_angstrom": [[4.191, 3.679, -14.179], [8.222, 5.059, -14.21], [1.853, 2.401, -14.046], [2.62, -0.046, -13.495], [4.188, 1.751, -12.595], [0.245, 0.611, -12.731], [6.515, 3.217, -12.344], [2.81, 3.838, -11.998], [5.796, 1.519, -11.272], [4.404, -0.043, -10.922], [5.216, 5.258, -10.97], [7.673, 2.228, -10.536], [6.417, 3.879, -10.259], [3.062, 1.36, -10.641], [4.505, 2.69, -10.391], [6.426, 0.026, -9.873], [6.381, 3.701, -8.137], [1.608, 0.951, -8.117], [4.824, 2.749, -7.423], [1.594, 2.784, -7.45], [-0.002, -0.031, -7.5], [3.216, 3.612, -8.173], [4.747, 0.921, -8.136], [6.362, 5.526, -7.459], [0.006, -0.01, -5.53], [1.598, 2.768, -5.502], [3.19, 0.002, -5.507], [4.799, 2.759, -5.489], [4.792, 0.911, -4.873], [6.386, 3.69, -4.86], [1.592, 0.921, -4.877], [3.198, 3.681, -4.87], [4.783, 0.92, -2.917], [6.377, 3.682, -2.917], [1.594, 0.92, -2.917], [3.188, 3.682, -2.917], [0.0, 0.0, -2.277], [1.594, 2.761, -2.277], [3.188, 0.0, -2.277], [4.783, 2.761, -2.277], [0.0, 0.0, -0.32], [1.594, 2.761, -0.32], [3.188, 0.0, -0.32], [4.783, 2.761, -0.32], [4.783, 0.92, 0.32], [6.377, 3.682, 0.32], [1.594, 0.92, 0.32], [3.188, 3.682, 0.32], [4.783, 0.92, 2.277], [6.377, 3.682, 2.277], [1.594, 0.92, 2.277], [3.188, 3.682, 2.277], [0.0, 0.0, 2.917], [1.594, 2.761, 2.917], [3.188, 0.0, 2.917], [4.783, 2.761, 2.917], [0.011, -0.001, 4.875], [1.596, 2.756, 4.875], [3.191, 0.004, 4.875], [4.787, 2.761, 4.869], [4.792, 0.921, 5.498], [6.379, 3.684, 5.498], [1.6, 0.92, 5.526], [3.192, 3.677, 5.499], [4.802, 0.913, 7.45], [3.183, 3.671, 7.452], [6.379, 3.691, 7.452], [1.599, 0.916, 7.502], [4.788, 2.758, 8.087], [3.185, 5.495, 8.094], [7.959, 2.777, 8.095], [3.22, -0.0, 8.094], [4.787, 2.748, 10.038], [3.202, 5.456, 10.068], [3.261, 0.049, 10.063], [7.92, 2.784, 10.063], [1.605, 0.917, 10.459], [3.175, 3.605, 10.734], [4.871, 0.937, 10.74], [6.329, 3.733, 10.734], [1.612, 0.917, 12.527], [5.797, 3.916, 12.599], [5.219, 1.321, 12.686], [3.3, 3.075, 12.637], [7.963, 4.584, 13.749], [3.166, 0.952, 14.443], [4.002, 5.067, 14.417], [7.119, 2.271, 14.414], [4.773, 2.781, 15.01], [6.369, 4.625, 15.841], [5.57, 0.462, 15.864], [2.364, 3.246, 15.891], [1.576, 0.941, 16.606], [6.29, 2.776, 17.348], [4.01, 1.488, 17.286], [3.997, 4.094, 17.295], [7.945, 4.623, 18.033], [6.39, 0.941, 18.784], [2.354, 2.315, 18.83], [5.561, 5.101, 18.752], [4.762, 2.804, 19.572]]}}], "notes_on_the_results": {"notes": ["in cell 1 the two interfaces together hold much more N than the semiconductor's formula gives, as the search could add and remove atoms; a real contact with less N to draw on could have another barrier", "the search could add or remove atoms at the chemical potentials given, as if from a reservoir, and the interface energy includes what that gained; had the two crystals been their only source, with pure elements left over, the same cells would give 1.98 J/m², or less if those elements reacted in turn"]}, "run_times": ["structure search with the learned potential PET-MAD (101 atoms): 588 s on 16 vCPUs (AMD EPYC).", "r²SCAN relaxation in our DFT code (101 atoms): 85 s on 16 vCPUs (AMD EPYC).", "r²SCAN single point in our DFT code (101 atoms): 841 s on 16 vCPUs (AMD EPYC)."]}